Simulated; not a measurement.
{"formula": "NbVS4", "space_group": "Pm", "property": "refractive index and optical absorption", "method": {"name": "r²SCAN+rVV10 by independent particles, moved to HSE06's gap, without excitons, local fields, phonons or spin–orbit coupling", "program": "dft", "known_error": "We have no test on magnets, and in our tests on 54 other crystals with direct gaps over 1.2 eV, it missed the refractive index measured below the gap by 3% on average."}, "notes": ["HSE06 can open a false gap in a magnetic chalcogenide, pnictide or intermetallic compound of V, Cr, Fe, Co or Ni that is really a metal, or make a real gap far too wide: in one of our tests three times the measured one.", "The onsets share the error of HSE06's gap. In our tests on 44 magnetic insulators of 3d metals, HSE06 missed the measured gap, mostly an edge of absorption, by 0.7 eV on average, and was usually too wide.", "The remaining notes are on the crystal's structure and ground state.", "Without a U, the gap in r²SCAN+rVV10 of a compound with moments on an open d shell can be several times too narrow.", "r²SCAN+rVV10 can choose the wrong magnetic order, or give one to a crystal that really has none."], "caution": "Some of these results are doubtful; see the notes after them.", "structure": {"cell": {"a": 5.652, "b": 3.274, "c": 6.374, "beta": 107.37}, "sites": [["Nb", "1a", 0, 0, 0], ["V", "1b", 0.4978, 0.5, 0.0003], ["S", "1a", 0.2561, 0, 0.753], ["S", "1a", 0.4228, 0, 0.2478], ["S", "1b", 0.7371, 0.5, 0.748], ["S", "1b", 0.9079, 0.5, 0.2538]], "relaxed_in": "r²SCAN+rVV10", "starting_structure": "a calculated one from the Open Quantum Materials Database"}, "values": {"refractive_index_at_long_wavelengths": 3.71, "electronic_permittivity": 13.8, "refractive_index_at_589_nm": 3.21, "refractive_index_at_589_nm_by_polarisation": {"nearly perpendicular to the ab plane": 2.87, "at 4° from a": 3.14, "along b": 3.61}, "birefringence_at_long_wavelengths": 0.678, "birefringence_at_589_nm": 0.743, "abbe_number": null, "onset_of_direct_absorption_at_1_per_μm_eV": 1.04, "onset_above_band_gap_eV": 0.02, "onset_of_direct_absorption_at_10_per_μm_eV": 1.17, "direct_absorption_at_589_nm_per_μm": 18, "efficiency_of_an_ideal_solar_cell_0.5_μm_thick_by_direct_absorption_percent": 30.9}, "ground_state": {"method": "r²SCAN+rVV10", "program": "dft", "energy_above_hull_meV_per_atom": 39, "magnetic_order": "antiferromagnetic"}, "notes_on_the_results": {"notes": ["Every transition is moved up by 0.54 eV, which makes the least direct gap 1.04 eV, as in HSE06. The band gap in HSE06 is 1.02 eV, and without phonons nothing is absorbed between the two.", "The transition across r²SCAN+rVV10's least direct gap is weak: its Kane energy 2|p|²/m is 0.24 eV, as a mean over polarisations. No transition at that point up to 3.0 eV higher has a mean Kane energy of 1 eV.", "Some polarisation reaches 1 per μm at 1.04 eV, and at 1.14 eV all of them do, a spread of 0.09 eV. The first polarisation lies perpendicular to the ab plane and the last along b, 90° apart.", "Up to 8 eV, the mean ε₂, smoothed by 0.1 eV, has peaks of 13 at 1.3 eV, 9.8 at 2.7 eV and 13 at 4.7 eV.", "Light of 589 nm lies above the direct gap, so the index there is the real part of a complex one, which we haven't tested and which can change fast with the wavelength. The mean index rises by 0.5314 from 656 to 486 nm, for an Abbe number of 4.2, which doesn't count, since the crystal absorbs at or near those wavelengths.", "Sunlight (AM1.5G) offers 47.0 mA/cm² above the band gap of 1.02 eV, of which a film 500 nm thick on a mirror, with no reflection at its front, absorbs 45.9. With only the radiative loss of a perfect absorber with that gap, a film's efficiency would be 30.9%. That is as uncertain as the absorption near the edge.", "The shift exceeds the gap that it corrects, so the strength of the absorption near the edge is uncertain. Where that absorption is strong, the index is uncertain too, even at long wavelengths. In a magnet one shift for all transitions is crude, and those within an ion's own shell, which colour many such crystals, are missing. Local fields would lower the index and the absorption most for light polarised perpendicular to its layers. In our tests on four layered semiconductors, that index less the one within the layers was 0.2 to 0.6 too high, so a large birefringence may be half the real one, and a small one many times too small or of the wrong sign.", "The remaining notes are on the crystal's structure and ground state.", "The crystal's relaxation began in space group Amm2 with 6 atoms in the primitive cell, and didn't keep that symmetry."]}, "run_times": {"this_property": ["HSE06 single point with band energies (12 atoms, 40 k-points, bands at 11 k-points, spin-polarised): 43 s on 16 vCPUs (AMD EPYC).", "r²SCAN+rVV10 single point with independent-particle optics (12 atoms, 384 k-points, 115 bands, k·p interpolation between the k-points, spin-polarised): 88 s on 16 vCPUs (AMD EPYC).", "r²SCAN+rVV10 single point with independent-particle optics (12 atoms, 384 k-points, 1 k-point for the optics, 37 empty bands, spin-polarised): 57 s on 16 vCPUs (AMD EPYC).", "Together these used 50 vCPU-minutes."]}}